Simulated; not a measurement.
{"formula": "BaMnAsF", "space_group": "P4/nmm", "property": "magnetic ground state among collinear orders", "method": {"name": "r²SCAN", "program": "dft", "known_error": "On insulators without a U in our tests, it told rightly whether a magnet has a net moment or is an antiferromagnet in 124 of 135, missed measured ordered moments by 0.4 μB on average, and gave an order to 9 of 22 that really have none."}, "notes": ["The moments are spins alone, and a site's is that within a sphere whose radius is about 0.4 of its atom's shortest bond."], "caution": "Some of these results are doubtful; see the notes after them.", "values": {"magnetic_order": "antiferromagnetic", "kind_of_order_is_decided_in_this_method": true, "net_moment_μB_per_formula_unit": 0.0, "site_moments_μB": {"Mn": [4.02, -4.02]}, "list_of_orders": [{"order": "spins opposed in all of the Mn–Mn pairs at 3.07 Å, none at 4.35 Å and all at 9.55 Å", "energy_meV_per_magnetic_atom": -387}, {"order": "the ground state's order (spins opposed in all of the Mn–Mn pairs at 3.07 Å, none at 4.35 Å and none at 9.55 Å)", "energy_meV_per_magnetic_atom": -387}, {"order": "spins opposed in half of the Mn–Mn pairs at 3.07 Å, all at 4.35 Å and all at 9.55 Å", "energy_meV_per_magnetic_atom": -299}, {"order": "spins opposed in half of the Mn–Mn pairs at 3.07 Å, all at 4.35 Å and none at 9.55 Å", "energy_meV_per_magnetic_atom": -299}, {"order": "parallel spins", "energy_meV_per_magnetic_atom": 0}]}, "structure": {"origin_choice": 2, "cell": {"a": 4.267, "c": 9.604}, "sites": [["Ba", "2c", 0.25, 0.25, 0.3391], ["Mn", "2a", 0.75, 0.25, 0], ["As", "2c", 0.25, 0.25, 0.8492], ["F", "2b", 0.75, 0.25, 0.5]], "relaxed_in": "r²SCAN", "starting_structure": "a calculated one from the Open Quantum Materials Database"}, "ground_state": {"method": "r²SCAN", "program": "dft", "energy_above_hull_meV_per_atom": 0}, "notes_on_the_results": {"notes": ["By their coarse meshes of k-points, the list's energies can be several meV off.", "Spins are opposed in all of the Mn–Mn pairs at 3.02 Å and in none at 4.27 Å. The spins form alternating (100) layers, 2.1 Å apart.", "This is the lowest state found from eight collinear starts. The list's distances and energies, per Mn, are from rougher runs with fewer k-points, on the structure relaxed from parallel spins. With the two compared states relaxed and with the full k-points, this state lies 422 meV per Mn below parallel spins. The order that is lowest in the list has no final run to set against this one, so the pattern of the opposed spins is in doubt. The list leaves out further states, from −251 up. In the list, the state at 0 is a metal.", "Without a U, the gap in r²SCAN of a compound with moments on an open d shell can be several times too narrow."]}}